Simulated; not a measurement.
{"film": "organosilicate glass (SiCOH) with two methyl groups to three Si", "guest": "Ir", "charge": "+1", "method": "Plane-wave PAW DFT in our DFT code, at Γ, in fixed periodic cells with one added atom of the guest. Many starts were proposed by a learned potential, and r²SCAN found every structure here, with a cutoff of 330 eV, coarse grids and a held total spin. Energies are single points at those structures, with a free spin and the program's search for lower electronic states, in r²SCAN, r²SCAN+rVV10 and PBEsol at 570 eV, and in HSE06 and DD-PBE0 at 510 eV. (The cutoffs are smooth, and the program's warnings quote their upper ends, 10% higher.) Another method may prefer another site, spin or path than r²SCAN's. DD-PBE0 is PBE0 with 1/ε∞ of exact exchange, here 0.48. A full shell with a wide gap was tested for a magnetic state only in r²SCAN. There is no spin–orbit coupling, and no thermal or zero-point term. A cell's highest filled and lowest empty Kohn–Sham levels are given where they lie at the guest, shifted for its images, which can put them outside the gap.", "cells": "The film is modelled by 5 periodic cells, with no surface, which were chosen from 12 for a low energy and a wide gap. Each was built from chosen groups, with no dangling bond, by Wooten, Winer and Weaire's bond switching on our own rough springs, at a chosen 1.45 g/cm³, so its chemistry is assumed, and a deposited film has more defects. The learned potential PET-MAD-S 1.6 then relaxed each, with or without a brief anneal, and kept whichever of 50 or more local disturbances lowered it, and r²SCAN+rVV10 relaxed it to zero stress. This record uses 4 of them.", "check_against_measurements": "This film and charge haven't been checked. In the method's main check, which it missed, singly charged ions' barriers in SiO₂ and As₂Se₃ were about a quarter too low. Six looser comparisons were from 56% too low to 31% too high, and four disputed or doubtful measurements were missed by factors of 2 to 9.", "known_errors": "Cells' barriers scatter by a median 21% of their mean. A missed chain leaves a barrier too high, and a missed site too low. Searched twice as hard from another seed, 11 barriers under 2.8 eV moved by a mean of 7% (37% at worst). Higher ones are usually too high: 11 moved by a mean of 12% (39% at worst), mostly downwards. The RPA, at r²SCAN's structures, differed from 113 full shells' barriers by a mean of 4%, and VASP's r²SCAN from 14 barriers by 1%. In cells four times as large, 9 barriers at charge +1 moved by a mean of 1.4%, and 3 other saddles weren't found again. Real films have rarer and deeper traps, and other defects, than a few small cells do.", "film_alone": {"atoms_in_a_cell": {"Si": 27, "C": 18, "O": 45, "H": 54}, "density_g_per_cm3": 1.6, "r²SCAN_permittivity_at_Γ_as_a_median_of_three_cells": {"static": 3.08, "optical": 2.09}, "gap_at_Γ_eV": {"r²SCAN": 6.3, "r²SCAN+rVV10": 6.16, "PBEsol": 5.66, "HSE06": 7.13, "DD-PBE0": 9.95}}, "definitions": "A cell's barrier is the highest top on the lowest chain of hops found that takes the guest from its lowest site to a site at least 10 Å away, and counts from the lowest site. The search, in r²SCAN, pulled the guest from the low sites in many directions, ran elastic bands between some of them, converged the saddles that mattered, and relaxed to both sides of each. The other methods were run only at the first site and r²SCAN's one or two highest tops, so they can miss their own highest. It's that atom's own barrier, with no field and no other defect. The charge is the whole cell's, and the barrier has no correction for its images. The film's strain energy is that of its atoms as they stand, with the guest taken away, over the untouched film. Its lasting change compares the last site with the first, each emptied and relaxed. Two of the film's atoms count as bonded up to 0.33 Å over their covalent radii's sum, unless both are Si, Ge, B or P and they share two or more N, O or C neighbours. A bond is listed as broken or made only if their distance also changes by over 0.5 Å, and a metal's contacts with metals, Si or Ge aren't listed.", "this_charge's_mean_energy_over_the_stablest_at_mid-gap_eV": {"r²SCAN": 0.43, "HSE06": 0.23}, "mean_barrier_eV": {"r²SCAN": 3.13, "r²SCAN+rVV10": 3.14, "PBEsol": 2.92, "HSE06": 2.99, "DD-PBE0": 2.93}, "methods_spread_percent_of_r²SCAN's": 7, "methods_agree_on_the_cells'_order": true, "rates": {"about": "log₁₀ of the rate a second of such a move, from each method's mean barrier, with an assumed prefactor of 10¹³ a second, no field, and the film and the charge unchanged. An error of 0.2 eV is 1.5 powers of ten at 400 °C.", "100 °C": {"r²SCAN": -29.3, "r²SCAN+rVV10": -29.4, "PBEsol": -26.4, "HSE06": -27.4, "DD-PBE0": -26.6, "r²SCAN's_slowest_and_fastest_cells": [-41.4, -21.7]}, "400 °C": {"r²SCAN": -10.4, "r²SCAN+rVV10": -10.5, "PBEsol": -8.9, "HSE06": -9.4, "DD-PBE0": -8.9, "r²SCAN's_slowest_and_fastest_cells": [-17.2, -6.2]}}, "by_cell": {"cell 1": {"search": "510 pulls (195 of them drawing together atoms of the film that had lost a bond) and 22 bands met 439 sites and 22 converged saddles, in 32,320 force calls, of which the last 5,026 gained little or nothing.", "barrier_eV": {"r²SCAN": 2.74, "r²SCAN+rVV10": 2.76, "PBEsol": 2.49, "HSE06": 2.48, "DD-PBE0": 2.4}, "r²SCAN": {"lowest_site": {"film's_bonds_changed": {"broken": {"Si–C": 2, "C–H": 3}, "made": {"Si–C": 1, "C–H": 2}}, "neighbours_Å": "H 1.55, C 2.03, C 2.03, O 2.23, O 2.51", "guest's_Bader_charge_e": 0.19, "cell's_moment_μB": 0, "highest_filled_level": {"over_the_film's_valence_edge_eV": 0.17, "share_on_the_guest": 0.71}, "lowest_empty_level": {"over_the_film's_valence_edge_eV": 3.9, "share_on_the_guest": 0.39}, "film's_strain_energy_eV": 7.63, "atoms_within_3.6_Å_of_the_guest_xyz": "H -1.35 -0.23 0.73; C 0.12 -1.99 0.37; C -1.42 -0.06 -1.46; O 1.71 0.23 -1.42; Si -0.40 0.59 2.18; O 0.50 2.34 -0.77; H 1.17 -2.17 0.63; H -1.70 -1.11 -1.58; H -0.96 0.33 -2.37; H -0.13 -2.54 -0.54; O 1.09 -0.02 2.38; H -2.30 0.52 -1.22; H -0.52 -2.34 1.18; Si 1.69 1.85 -1.79; O -0.49 2.17 2.40; H -2.88 1.83 0.48; Si 2.15 -0.99 -2.51; O -1.43 -0.13 3.18; H -0.09 -1.95 -2.94"}, "highest_top": {"distance_from_the_lowest_site_Å": 5.4, "film's_bonds_changed_since_then": {"broken": {"Si–C": 1, "C–H": 2}, "made": {"Si–C": 2, "C–H": 3}}, "neighbours_Å": "H 1.69, C 2.12, O 2.14, Si 2.17, O 2.46", "guest's_Bader_charge_e": 0.09, "cell's_moment_μB": 0, "highest_filled_level": {"over_the_film's_valence_edge_eV": 0.32, "share_on_the_guest": 0.79}, "lowest_empty_level": {"over_the_film's_valence_edge_eV": 3.34, "share_on_the_guest": 0.5}, "film's_strain_energy_eV": 4.62, "atoms_within_3.6_Å_of_the_guest_xyz": "H 1.53 -0.68 0.25; C 0.54 -0.21 -2.04; O -1.21 1.50 -0.93; Si 0.44 1.73 -1.25; C 1.13 -1.71 0.78; O -0.09 -0.07 2.46; H 0.47 -1.30 -2.17; Si -0.21 -1.67 2.09; H 1.13 -2.52 0.06; H -0.18 0.16 -2.77; H 1.56 0.01 -2.35; O -1.71 -1.74 1.47; H 2.05 -1.73 1.38; O 0.90 2.93 -0.25; H -2.67 -1.28 -1.10; Si -2.63 1.10 -1.75; C -2.81 -0.71 -2.02"}, "hops": [{"top_eV": 1.95, "neighbours_at_the_top_Å": "H 2.08, O 2.11, O 2.12, O 2.26, Si 2.39", "next_site_eV": 0.68, "neighbours_there_Å": "H 1.54, H 1.59, C 2.07, O 2.25, O 2.32, O 2.60", "guest_moves_Å": 1.5, "film's_largest_move_Å": 2.5, "lesser_sites_passed": 4}, {"top_eV": 2.1, "top_is": "the highest point of a pull or a band, as no saddle converged", "neighbours_at_the_top_Å": "H 1.61, H 1.61, C 2.05, O 2.25, O 2.38, O 2.55", "next_site_eV": 0.44, "neighbours_there_Å": "H 1.54, H 1.64, C 2.03, O 2.21, O 2.31, O 2.53", "guest_moves_Å": 0.3, "film's_largest_move_Å": 1.4}, {"top_eV": 2.46, "top_is": "the highest point of a pull or a band, as no saddle converged", "neighbours_at_the_top_Å": "H 1.55, H 1.56, C 2.03, C 2.06, O 2.30", "next_site_eV": 0.13, "neighbours_there_Å": "C 1.96, C 1.97, Si 2.31, Si 2.36", "guest_moves_Å": 5.9, "film's_largest_move_Å": 7.3, "lesser_sites_passed": 15}, {"top_eV": 2.74, "top_is": "the highest point of a pull or a band, as no saddle converged", "neighbours_at_the_top_Å": "H 1.69, C 2.12, O 2.14, Si 2.17, O 2.46", "next_site_eV": 0.66, "neighbours_there_Å": "H 1.54, H 1.70, C 2.04, O 2.09, O 2.46", "guest_moves_Å": 1.4, "film's_largest_move_Å": 4.0, "lesser_sites_passed": 2}, {"top_eV": 2.53, "top_is": "the highest point of a pull or a band, as no saddle converged", "neighbours_at_the_top_Å": "H 1.53, C 1.93, O 2.05, O 2.21", "next_site_eV": 1.1, "neighbours_there_Å": "H 1.52, C 2.05, O 2.08, O 2.08, O 2.38", "guest_moves_Å": 2.2, "film's_largest_move_Å": 3.1, "lesser_sites_passed": 2}, {"top_eV": 2.5, "neighbours_at_the_top_Å": "H 1.51, C 2.05, O 2.06, H 2.06", "next_site_eV": 1.2, "neighbours_there_Å": "H 1.53, H 1.67, C 2.06, H 2.06, O 2.13", "guest_moves_Å": 4.1, "film's_largest_move_Å": 3.2, "lesser_sites_passed": 4}], "film's_bonds_changed_at_the_end": {"broken": {"Si–C": 1, "C–H": 3}, "made": {"Si–C": 2, "C–H": 3}}, "lasting_change_in_the_film_eV": -1.02}}, "cell 2": {"search": "219 pulls (71 of them drawing together atoms of the film that had lost a bond) and 15 bands met 211 sites and 3 converged saddles, in 14,965 force calls, of which the last 7,632 gained little or nothing.", "barrier_eV": {"r²SCAN+rVV10": 4.02, "PBEsol": 3.77, "HSE06": 3.94, "DD-PBE0": 3.88}, "r²SCAN": {"lowest_site": {"film's_bonds_changed": {"broken": {"Si–C": 1, "C–H": 1}}, "neighbours_Å": "H 1.54, C 1.82, O 2.28, Si 2.32, O 2.50", "guest's_Bader_charge_e": 0.04, "cell's_moment_μB": 0, "highest_filled_level": {"over_the_film's_valence_edge_eV": -0.4, "share_on_the_guest": 0.67}, "lowest_empty_level": {"over_the_film's_valence_edge_eV": 2.33, "share_on_the_guest": 0.37}, "film's_strain_energy_eV": 8.42, "atoms_within_3.6_Å_of_the_guest_xyz": "H -0.35 0.20 -1.48; C 1.77 0.30 -0.29; O -2.16 -0.67 0.27; Si 0.05 2.29 -0.39; O 0.71 -0.96 2.20; H 2.51 0.17 0.51; H 2.21 0.66 -1.23; H -0.98 1.67 2.46; O -1.40 2.86 0.10; O -1.12 -2.93 0.81; Si -2.23 -1.92 1.37; O 1.21 3.01 0.49; O 0.31 2.64 -1.96; H 2.39 -2.36 -0.08; Si -0.46 -0.57 3.33; Si -3.43 -0.15 -0.68; O -3.08 1.34 -1.21; O -1.82 -1.31 2.80"}, "highest_top": {"distance_from_the_lowest_site_Å": 4.9, "film's_bonds_changed_since_then": {"broken": {"C–H": 1}, "made": {"Si–C": 1, "C–H": 1}}, "neighbours_Å": "H 1.50, O 1.94, C 2.01", "guest's_Bader_charge_e": 0.55, "cell's_moment_μB": 0, "highest_filled_level": {"over_the_film's_valence_edge_eV": 0.05, "share_on_the_guest": 0.74}, "lowest_empty_level": {"over_the_film's_valence_edge_eV": 2.23, "share_on_the_guest": 0.55}, "film's_strain_energy_eV": 7.34, "atoms_within_3.6_Å_of_the_guest_xyz": "H -0.14 0.05 1.49; O 1.79 -0.70 -0.23; C -0.97 -1.48 -0.95; H -1.41 -0.99 -1.83; H -0.25 -2.24 -1.26; Si 2.18 0.38 -1.51; H -1.64 2.31 -0.42; O 1.06 0.23 -2.68; Si -2.21 -2.05 0.27; Si 2.28 -1.65 1.13; O 1.07 -1.91 2.16; O 2.26 1.87 -0.92; H -1.71 0.51 2.69; Si -0.46 -1.68 2.76; O -1.51 -2.35 1.71; O -3.17 -0.73 0.38; H -0.06 0.81 3.24; C -0.87 0.10 3.26"}, "hops": [{"top_eV": 2.63, "top_is": "the highest point of a pull or a band, as no saddle converged", "neighbours_at_the_top_Å": "H 1.52, C 1.88, O 2.32, O 2.34, Si 2.70", "next_site_eV": 0.65, "neighbours_there_Å": "H 1.54, H 1.69, C 2.09, H 2.10, O 2.25, O 2.37", "guest_moves_Å": 3.1, "film's_largest_move_Å": 4.5, "lesser_sites_passed": 3}, {"top_is": "the highest point of a pull or a band, as no saddle converged", "neighbours_at_the_top_Å": "H 1.50, O 1.94, C 2.01", "next_site_eV": 0.44, "neighbours_there_Å": "H 1.58, H 1.59, C 2.04, C 2.05, O 2.15, O 2.63", "guest_moves_Å": 2.2, "film's_largest_move_Å": 3.4, "lesser_sites_passed": 1}, {"top_eV": 2.4, "top_is": "the highest point of a pull or a band, as no saddle converged", "neighbours_at_the_top_Å": "H 1.54, H 1.58, C 2.04, O 2.05, O 2.29", "next_site_eV": 0.04, "neighbours_there_Å": "H 1.54, C 1.81, O 2.23, Si 2.36, O 2.36", "guest_moves_Å": 2.0, "film's_largest_move_Å": 3.4}, {"top_eV": 3.54, "top_is": "the highest point of a pull or a band, as no saddle converged", "neighbours_at_the_top_Å": "H 1.55, C 1.81, H 2.25, O 2.25, Si 2.31", "next_site_eV": 1.3, "neighbours_there_Å": "H 1.57, C 1.82, H 2.06, Si 2.29, O 2.33", "guest_moves_Å": 5.3, "film's_largest_move_Å": 5.4}, {"top_eV": 3.74, "top_is": "the highest point of a pull or a band, as no saddle converged", "neighbours_at_the_top_Å": "H 1.55, C 1.93, H 2.15, O 2.20, Si 2.32", "next_site_eV": 1.83, "neighbours_there_Å": "H 1.54, H 1.68, C 2.08, H 2.08, O 2.12", "guest_moves_Å": 1.7, "film's_largest_move_Å": 2.0}, {"top_eV": 3.48, "top_is": "the highest point of a pull or a band, as no saddle converged", "neighbours_at_the_top_Å": "H 1.50, H 1.55, C 1.81, H 2.14, H 2.23, O 2.65", "next_site_eV": 2.36, "neighbours_there_Å": "H 1.53, H 1.56, C 1.81, H 1.98, H 2.21", "guest_moves_Å": 3.8, "film's_largest_move_Å": 4.2, "lesser_sites_passed": 2}], "film's_bonds_changed_at_the_end": {"broken": {"C–H": 4}, "made": {"Si–C": 1, "C–H": 3}}, "lasting_change_in_the_film_eV": 0.9}}, "cell 3": {"search": "474 pulls (163 of them drawing together atoms of the film that had lost a bond) and 17 bands met 323 sites and 21 converged saddles, in 25,788 force calls, of which the last 3,803 gained little or nothing.", "barrier_eV": {"r²SCAN": 2.57, "r²SCAN+rVV10": 2.57, "PBEsol": 2.38, "HSE06": 2.52, "DD-PBE0": 2.41}, "r²SCAN": {"lowest_site": {"film's_bonds_changed": {"broken": {"Si–C": 1, "C–H": 1}}, "neighbours_Å": "H 1.54, C 1.82, H 2.15, O 2.34, Si 2.35, O 2.38", "guest's_Bader_charge_e": 0.06, "cell's_moment_μB": 0, "highest_filled_level": {"over_the_film's_valence_edge_eV": -0.42, "share_on_the_guest": 0.65}, "lowest_empty_level": {"over_the_film's_valence_edge_eV": 2.61, "share_on_the_guest": 0.36}, "film's_strain_energy_eV": 8.31, "atoms_within_3.6_Å_of_the_guest_xyz": "H 1.33 0.75 0.21; C -0.77 1.61 -0.38; H -1.78 -1.14 0.40; O 1.17 -1.46 -1.41; Si -0.39 0.65 2.22; O 0.74 -2.05 0.97; H -1.81 1.66 -0.75; H -2.15 -0.57 -1.30; H -0.30 2.58 -0.24; C -2.42 -1.25 -0.49; Si 1.38 -2.72 -0.38; O 0.40 -0.52 3.05; Si 1.45 -1.61 2.44; O 0.23 2.09 2.57; H -2.31 -2.26 -0.86; O -1.94 0.58 2.67; Si 1.60 -1.11 -2.99; O 2.82 -0.88 2.03"}, "highest_top": {"distance_from_the_lowest_site_Å": 5.1, "film's_bonds_changed_since_then": {"broken": {"C–H": 1}, "made": {"Si–C": 1, "C–H": 1}}, "neighbours_Å": "H 1.53, C 1.88, H 1.90, H 2.19, O 2.36", "guest's_Bader_charge_e": 0.53, "cell's_moment_μB": 0, "highest_filled_level": {"over_the_film's_valence_edge_eV": 0.02, "share_on_the_guest": 0.66}, "lowest_empty_level": {"over_the_film's_valence_edge_eV": 1.61, "share_on_the_guest": 0.49}, "film's_strain_energy_eV": 6.81, "atoms_within_3.6_Å_of_the_guest_xyz": "H 0.03 -0.39 -1.47; C -0.73 1.65 -0.54; H 1.70 -0.85 -0.15; H 0.21 0.88 2.00; O 0.19 -2.05 1.15; H 2.21 0.75 0.79; C 2.52 -0.15 0.25; H -1.00 2.35 0.26; H -0.60 2.19 -1.48; C 0.17 0.20 2.88; Si -2.40 0.90 -1.52; H 3.03 0.17 -0.65; H -2.20 -1.03 1.93; H 1.00 -0.65 -2.88; Si 0.74 -1.55 2.64; H 1.56 1.67 -2.19; H -0.85 0.24 3.27; O -3.14 -0.54 -1.58; H 1.49 3.24 0.23; O -0.67 -3.41 -0.88"}, "hops": [{"top_eV": 2.5, "neighbours_at_the_top_Å": "H 1.52, H 1.72, C 1.96, O 2.47, Si 2.72", "next_site_eV": 1.46, "neighbours_there_Å": "H 1.52, H 1.53, C 2.04, C 2.09, O 2.16", "guest_moves_Å": 4.6, "film's_largest_move_Å": 5.6, "lesser_sites_passed": 5}, {"top_eV": 2.52, "neighbours_at_the_top_Å": "H 1.53, C 1.97, H 2.06, H 2.08, H 2.14, O 2.29", "next_site_eV": 1.46, "neighbours_there_Å": "H 1.53, H 1.53, C 2.04, C 2.10, O 2.15", "guest_moves_Å": 0.0, "film's_largest_move_Å": 2.3, "lesser_sites_passed": 1}, {"top_eV": 2.57, "neighbours_at_the_top_Å": "H 1.53, C 1.88, H 1.90, H 2.19, O 2.36", "next_site_eV": 0.56, "neighbours_there_Å": "H 1.53, C 1.82, O 2.28, Si 2.37, O 2.43", "guest_moves_Å": 1.6, "film's_largest_move_Å": 2.3, "lesser_sites_passed": 1}, {"top_eV": 2.02, "top_is": "the highest point of a pull or a band, as no saddle converged", "neighbours_at_the_top_Å": "H 1.52, H 1.53, C 2.05, C 2.05", "next_site_eV": 0.65, "neighbours_there_Å": "H 1.56, H 1.58, C 2.07, C 2.08, O 2.15, O 2.42", "guest_moves_Å": 3.0, "film's_largest_move_Å": 4.8, "lesser_sites_passed": 3}, {"top_eV": 1.76, "neighbours_at_the_top_Å": "H 1.54, C 2.06, O 2.09, O 2.33, O 2.44", "next_site_eV": 0.87, "neighbours_there_Å": "H 1.53, C 2.06, O 2.12, O 2.15, O 2.45", "guest_moves_Å": 1.2, "film's_largest_move_Å": 2.9, "lesser_sites_passed": 1}, {"top_eV": 2.11, "neighbours_at_the_top_Å": "H 1.53, C 2.08, O 2.08, O 2.28, O 2.62", "next_site_eV": 1.99, "neighbours_there_Å": "H 1.53, O 2.09, C 2.12, O 2.16, O 2.52", "guest_moves_Å": 1.2, "film's_largest_move_Å": 1.3}], "film's_bonds_changed_at_the_end": {"broken": {"C–H": 2}, "made": {"Si–C": 1, "C–H": 2}}, "lasting_change_in_the_film_eV": 0.06}}, "cell 4": {"search": "384 pulls (136 of them drawing together atoms of the film that had lost a bond) and 8 bands met 312 sites and 24 converged saddles, in 23,692 force calls, of which the last 8,496 gained little or nothing.", "barrier_eV": {"r²SCAN": 3.17, "r²SCAN+rVV10": 3.23, "PBEsol": 3.03, "HSE06": 3.0, "DD-PBE0": 3.05}, "r²SCAN": {"lowest_site": {"film's_bonds_changed": {"broken": {"Si–C": 1, "C–H": 1}}, "neighbours_Å": "H 1.56, C 1.82, O 2.24, Si 2.26, O 2.28", "guest's_Bader_charge_e": 0.02, "cell's_moment_μB": 0, "highest_filled_level": {"over_the_film's_valence_edge_eV": -0.15, "share_on_the_guest": 0.69}, "lowest_empty_level": {"over_the_film's_valence_edge_eV": 3.0, "share_on_the_guest": 0.26}, "film's_strain_energy_eV": 9.08, "atoms_within_3.6_Å_of_the_guest_xyz": "H 1.41 0.23 -0.62; C 0.77 -0.49 1.58; O -2.08 -0.70 0.46; Si 0.41 2.16 0.50; O -0.86 0.65 -2.01; H 1.18 -1.49 1.70; H 0.83 0.10 2.50; O -0.59 -2.60 -0.31; Si -1.75 -2.31 0.76; O -0.01 2.91 -0.89; O 1.95 2.49 0.87; Si -0.48 2.26 -2.32; O -0.47 2.76 1.74; O -0.27 -1.77 -2.77; Si -3.13 0.39 1.15; Si -1.32 -0.58 -3.05; Si 0.17 -2.92 -1.72; O -1.17 -2.36 2.26; O -2.40 1.08 2.42; O 1.76 -2.79 -1.44"}, "highest_top": {"distance_from_the_lowest_site_Å": 8.0, "film's_bonds_changed_since_then": {"broken": {"C–H": 3}, "made": {"Si–C": 1, "C–H": 3}}, "neighbours_Å": "H 1.53, C 1.87, H 2.09, H 2.22", "guest's_Bader_charge_e": 0.46, "cell's_moment_μB": 0, "highest_filled_level": {"over_the_film's_valence_edge_eV": -0.07, "share_on_the_guest": 0.68}, "lowest_empty_level": {"over_the_film's_valence_edge_eV": 1.53, "share_on_the_guest": 0.5}, "film's_strain_energy_eV": 7.09, "atoms_within_3.6_Å_of_the_guest_xyz": "H 0.12 -1.44 -0.52; C -0.45 0.55 -1.73; H 1.91 -0.53 0.67; H -0.74 2.04 0.47; C 1.99 0.40 1.30; H 1.91 1.33 0.73; H -0.42 1.62 -1.95; H 1.37 0.40 2.20; H -0.37 -0.08 -2.61; Si -2.58 0.51 -1.32; C -0.60 2.70 1.34; H 0.29 2.41 1.91; O -3.07 0.78 0.18; H 2.29 -0.81 -2.06; O -0.22 -1.82 2.62; O -2.64 -1.36 1.69"}, "hops": [{"top_eV": 1.69, "neighbours_at_the_top_Å": "H 1.74, H 1.83, C 1.85, H 2.27, Si 2.34, O 2.45", "next_site_eV": 0.55, "neighbours_there_Å": "H 1.77, C 2.04, O 2.19, Si 2.32, O 2.55, O 2.59", "guest_moves_Å": 3.2, "film's_largest_move_Å": 5.1, "lesser_sites_passed": 3}, {"top_eV": 2.49, "neighbours_at_the_top_Å": "H 1.53, C 2.05, H 2.08, C 2.15, O 2.19, O 2.34, Si 2.47, O 2.51", "next_site_eV": 0.31, "neighbours_there_Å": "H 1.53, C 2.00, C 2.02, O 2.34, Si 2.40", "guest_moves_Å": 1.4, "film's_largest_move_Å": 4.0, "lesser_sites_passed": 21}, {"top_eV": 1.53, "neighbours_at_the_top_Å": "H 1.87, C 2.05, O 2.11, H 2.15, Si 2.39", "next_site_eV": 0.3, "neighbours_there_Å": "H 1.53, C 2.00, C 2.02, O 2.35, Si 2.40", "guest_moves_Å": 0.0, "film's_largest_move_Å": 3.0}, {"top_eV": 2.85, "top_is": "the highest point of a pull or a band, as no saddle converged", "neighbours_at_the_top_Å": "H 1.71, C 2.01, O 2.14, Si 2.19, O 2.58", "next_site_eV": 0.7, "neighbours_there_Å": "C 2.02, O 2.10, O 2.13, Si 2.21, O 2.42", "guest_moves_Å": 1.9, "film's_largest_move_Å": 2.3}, {"top_eV": 2.37, "top_is": "the highest point of a pull or a band, as no saddle converged", "neighbours_at_the_top_Å": "C 2.04, O 2.24, O 2.27, Si 2.38, O 2.64", "next_site_eV": 0.88, "neighbours_there_Å": "H 1.56, C 1.81, H 2.21, O 2.23, H 2.26, Si 2.28", "guest_moves_Å": 1.4, "film's_largest_move_Å": 2.8}, {"top_eV": 3.17, "neighbours_at_the_top_Å": "H 1.53, C 1.87, H 2.09, H 2.22", "next_site_eV": 0.94, "neighbours_there_Å": "H 1.52, H 1.65, C 2.08, O 2.19, O 2.59", "guest_moves_Å": 3.6, "film's_largest_move_Å": 4.1, "lesser_sites_passed": 4}], "film's_bonds_changed_at_the_end": {"broken": {"C–H": 4}, "made": {"Si–C": 1, "C–H": 4}}, "lasting_change_in_the_film_eV": 0.0}}}, "doubts": ["Some of these results are doubtful; see the notes after them."], "notes_on_the_results": {"doubts": ["The highest top in cell 1 is the highest point of a pull or a band, as no saddle converged, so it's rough.", "The highest top in cell 2 is the highest point of a pull or a band, as no saddle converged, so it's rough.", "In cell 2 the guest leaves the film damaged, so a lower way probably exists, which may be a collective one."]}, "run_times": ["further relaxations at one charge, in r²SCAN at the searches' cutoff, in our DFT code, 4 runs (145 atoms): 128 to 187 s each on one H200.", "a stretch of the search for hops, in r²SCAN at the searches' cutoff, in our DFT code, 8 runs (145 atoms): 337 to 3,178 s each on one H200.", "searches for saddles and their ends with a learned potential, and not DFT, 8 runs (145 atoms): 993 to 1,302 s each on one shared H100.", "single points in r²SCAN, with the search for lower states, in our DFT code, 15 runs (144 to 145 atoms): 49 to 712 s each on 8 vCPUs (AMD EPYC, AMD EPYC 9755).", "single points in r²SCAN, then r²SCAN+rVV10, then PBEsol, with the search for lower states, in our DFT code, 9 runs (145 atoms): 170 to 525 s each on 8 vCPUs (AMD EPYC, AMD EPYC 9755).", "single points in HSE06, then DD-PBE0, with the search for lower states, in our DFT code, 7 runs (145 atoms): 29 to 48 s each on one H200.", "relaxations of the film with the guest taken out, in r²SCAN at the searches' cutoff, in our DFT code, 4 runs (144 atoms): 319 to 414 s each on 4 vCPUs (AMD EPYC, AMD EPYC 9755, Intel Xeon).", "bands that could complete a lower chain, in r²SCAN at the searches' cutoff, in our DFT code (145 atoms): 38 s on one H100.", "a stretch of the search for hops, in r²SCAN at the searches' cutoff, in our DFT code (145 atoms): 425 s on one H100.", "single points in HSE06, then DD-PBE0, with the search for lower states, in our DFT code, 2 runs (145 atoms): 57 to 85 s each on one H100."]}